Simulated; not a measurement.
{"formula": "YPdF6", "space_group": "P-1", "property": "altermagnetism and spin splitting", "method": {"name": "r²SCAN", "program": "dft", "known_error": "Its classing of a given order agreed with a second analysis for all 137 antiferromagnets in our tests, so it is as sure as the calculated order and structure."}, "notes": ["These values belong to the calculated collinear order, which may well not be the real one, and another order would have others.", "The remaining notes are on the crystal's structure and ground state.", "r²SCAN can choose the wrong magnetic order, or give one to a crystal that really has none."], "caution": "The crystal's structure or ground state is in some doubt; see the notes after the results.", "values": {"is_altermagnet": false, "largest_spin_moment_within_a_sphere_μB": 0.63}, "structure": {"cell": {"a": 5.112, "b": 5.278, "c": 5.704, "alpha": 90.11, "beta": 115.66, "gamma": 117.79}, "sites": [["Y", "1a", 0, 0, 0], ["Pd", "1g", 0, 0.5, 0.5], ["F", "2i", 0.141, 0.4034, 0.2605], ["F", "2i", 0.1497, 0.2711, 0.7364], ["F", "2i", 0.4885, 0.8925, 0.7518]], "relaxed_in": "r²SCAN", "starting_structure": "a calculated one from the Alexandria database"}, "ground_state": {"method": "r²SCAN", "program": "dft", "energy_above_hull_meV_per_atom": 108, "magnetic_order": "antiferromagnetic"}, "notes_on_the_results": {"notes": ["In the calculated order, spins are parallel out to 5.11 Å, and opposed in all of the Pd–Pd pairs at 5.28 Å and in all at 5.37 Å. The real crystal's pattern can be another.", "It isn't an altermagnet, since a translation takes one spin's atoms to the other's, which makes the two spins' bands the same at every k-point. None of the orders that were searched is one.", "The remaining notes are on the crystal's structure and ground state.", "The crystal's relaxation began in space group R-3 with 8 atoms in the primitive cell, and didn't keep that symmetry.", "Without a U, the gap in r²SCAN of a compound with moments on an open d shell can be several times too narrow."]}}